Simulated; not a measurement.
{"formula": "C8H20BiCuI5N", "space_group": "P-1", "property": "refractive index and optical absorption", "method": {"name": "r²SCAN+rVV10 by independent particles, moved to HSE06's gap, without excitons, local fields, phonons or spin–orbit coupling", "program": "dft", "known_error": "In our tests on 54 crystals with direct gaps over 1.2 eV, it missed the refractive index measured below the gap by 3% on average, while Abbe numbers were about a quarter too high, and absorption near the edge was often only half the measured."}, "notes": ["Local fields would lower the index and the absorption most for light polarised perpendicular to its chains. If p, d or f levels of Bi and I form a band edge, spin–orbit coupling mixes them, which can brighten a weak or forbidden transition, though not one that parity forbids, and can shrink the spread between polarisations.", "The onsets share the error of HSE06's gap. In our tests on 56 compounds of Tl, Pb or Bi, HSE06 without spin–orbit coupling missed the measured gap by 0.5 eV on average, and was usually too wide.", "Coordinates of k are in the reciprocal axes of the conventional cell.", "The remaining notes are on the crystal's structure and ground state.", "r²SCAN binds monovalent Cu in halides too weakly against divalent Cu and the metal, by 0.3 to 0.5 eV for each Cu atom in our tests against measurement. So it makes the real CuCl, CuBr and CuI unstable, and halides with less Cu too stable.", "r²SCAN+rVV10 puts Cu's and Ag's filled d levels too high, so such a compound's gap is typically 0.6 to 1.1 eV too narrow, and can close.", "With spin–orbit coupling a gap in r²SCAN+rVV10 is usually too narrow, so it needn't be nearer the real one than the gap without."], "caution": "Some of these results are doubtful; see the notes after them.", "values": {"refractive_index_at_long_wavelengths": 2.02, "electronic_permittivity": 4.09, "refractive_index_at_589_nm": 2.13, "refractive_index_at_589_nm_by_polarisation": {"nearly perpendicular to the ac plane": 2.08, "nearly perpendicular to the ab plane": 2.1, "at 8° from a": 2.19}, "birefringence_at_long_wavelengths": 0.069, "birefringence_at_589_nm": 0.106, "abbe_number": 12, "onset_of_direct_absorption_at_1_per_μm_eV": 3.08, "onset_above_band_gap_eV": 0.07, "onset_of_direct_absorption_at_10_per_μm_eV": 3.57, "direct_absorption_at_589_nm_per_μm": 0, "efficiency_of_an_ideal_solar_cell_0.5_μm_thick_by_direct_absorption_percent": 3.5}, "structure": {"cell": {"a": 8.469, "b": 10.606, "c": 11.22, "alpha": 91.68, "beta": 100.03, "gamma": 98.59}, "sites": [["N", "2i", 0.2215, 0.0778, 0.31], ["H", "2i", 0.0066, 0.0477, 0.3801], ["H", "2i", 0.0636, 0.8026, 0.7766], ["H", "2i", 0.0334, 0.9614, 0.1913], ["H", "2i", 0.0592, 0.7324, 0.6322], ["H", "2i", 0.0534, 0.8729, 0.421], ["H", "2i", 0.102, 0.315, 0.292], ["H", "2i", 0.1016, 0.1112, 0.138], ["H", "2i", 0.1189, 0.8038, 0.2968], ["H", "2i", 0.1617, 0.1638, 0.4633], ["H", "2i", 0.1759, 0.9398, 0.02], ["H", "2i", 0.2177, 0.7876, 0.4446], ["H", "2i", 0.2884, 0.8833, 0.1483], ["H", "2i", 0.3179, 0.246, 0.2357], ["H", "2i", 0.328, 0.0148, 0.4754], ["H", "2i", 0.3538, 0.0352, 0.0957], ["H", "2i", 0.3671, 0.3125, 0.4561], ["H", "2i", 0.3869, 0.9486, 0.3462], ["H", "2i", 0.45, 0.1324, 0.2642], ["H", "2i", 0.4496, 0.6824, 0.5975], ["H", "2i", 0.4878, 0.1912, 0.4907], ["Bi", "2i", 0.3702, 0.3759, 0.8223], ["Cu", "2i", 0.1525, 0.55, 0.048], ["C", "2i", 0.0163, 0.2328, 0.3085], ["C", "2i", 0.0976, 0.1298, 0.3725], ["C", "2i", 0.1412, 0.0285, 0.1824], ["C", "2i", 0.1598, 0.8539, 0.3856], ["C", "2i", 0.2481, 0.9688, 0.1097], ["C", "2i", 0.2837, 0.972, 0.3838], ["C", "2i", 0.3639, 0.1811, 0.3021], ["C", "2i", 0.4448, 0.2532, 0.4204], ["I", "2i", 0.079, 0.3116, 0.9677], ["I", "2i", 0.1627, 0.4426, 0.6075], ["I", "2i", 0.3176, 0.0962, 0.7496], ["I", "2i", 0.3164, 0.5622, 0.2717], ["I", "2i", 0.3734, 0.6652, 0.9249]], "relaxed_in": "r²SCAN+rVV10", "starting_structure": "a measured one from the Crystallography Open Database"}, "ground_state": {"method": "r²SCAN+rVV10", "program": "dft", "energy_above_hull_meV_per_atom": 55, "magnetic_order": "none"}, "notes_on_the_results": {"notes": ["Every transition is moved up by 0.91 eV, which makes the least direct gap 3.07 eV, as in HSE06. The band gap in HSE06 is 3.02 eV, and without phonons nothing is absorbed between the two.", "The transition across r²SCAN+rVV10's least direct gap, at a point near k = (0.04, −0.36, 0.19), is weak: its Kane energy 2|p|²/m is 0.08 eV, as a mean over polarisations. The first transition at that point whose mean Kane energy is 1 eV or more lies 1.25 eV higher.", "Some polarisation reaches 1 per μm at 3.07 eV, and at 3.34 eV all of them do, a spread of 0.26 eV. The first polarisation lies at 37° from c and the last at 32° from b, 77° apart.", "Up to 10 eV, the mean ε₂, smoothed by 0.1 eV, has peaks of 4.1 at 4.4 eV, 6.8 at 5.1 eV and 4.1 at 8.5 eV.", "Sunlight (AM1.5G) offers 1.8 mA/cm² above the band gap of 3.02 eV, of which a film 500 nm thick on a mirror, with no reflection at its front, absorbs 1.4 by direct transitions. With only the radiative loss of a perfect absorber with that gap, a film's efficiency would be 3.5%.", "Spin–orbit coupling, which is left out, narrows the least direct gap by 0.90 eV, and may move the onsets by as much. The Abbe number would be lower, with the edge so near to blue light. A solar cell's efficiency could be far from this one.", "The remaining notes are on the crystal's structure and ground state.", "The ground state's band edges weren't searched for again with spin–orbit coupling, so its gap with that may be too wide."]}, "run_times": {"this_property": ["HSE06 single point with band energies (72 atoms, 6 k-points, bands at 7 k-points): 1.9 min on 32 vCPUs (Intel Xeon).", "r²SCAN+rVV10 single point with independent-particle optics (72 atoms, 24 k-points, 12-point k-mesh for the optics, 386 bands, k·p interpolation between the k-points): 3.5 min on 16 vCPUs (Intel Xeon).", "r²SCAN+rVV10 single point with independent-particle optics (72 atoms, 24 k-points, 1 k-point for the optics, 100 empty bands): 68 s on 16 vCPUs (Intel Xeon).", "Together these used 2.2 vCPU-hours."]}}